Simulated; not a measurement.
{"formula": "AuCr(SO4)2", "space_group": "C2/m", "property": "band gap", "method": {"name": "HSE06, without phonons or spin–orbit coupling, but for the values that name the coupling", "program": "dft", "known_error": "In our tests on 44 magnetic insulators of 3d metals, HSE06 missed the measured gap, mostly an edge of absorption, by 0.7 eV on average, and was usually too wide."}, "notes": ["Whether the gap is direct is judged in the zone of the magnetic cell, which is twice as large as the crystal's primitive cell and folds its bands.", "Excitations within a partly filled d shell can absorb light far below this gap.", "That is with the moments along c, and is only an estimate, since a magnet's band edges may be other states in the two methods.", "The remaining notes are on the crystal's structure and ground state.", "r²SCAN+U can choose the wrong magnetic order, or give one to a crystal that really has none."], "structure": {"cell": {"a": 8.336, "b": 5.16, "c": 8.031, "beta": 100.57}, "sites": [["Au", "2a", 0, 0, 0], ["Cr", "2c", 0, 0, 0.5], ["S", "4i", 0.3206, 0, 0.3039], ["O", "4i", 0.2138, 0, 0.4304], ["O", "4i", 0.2352, 0, 0.127], ["O", "8j", 0.0736, 0.2673, 0.6729]], "relaxed_in": "r²SCAN+U (U = 1 eV on Cr)", "starting_structure": "a calculated one from the Alexandria database"}, "values": {"band_gap_eV": 3.5, "gap_type": "indirect, but nearly direct", "least_direct_gap_eV": 3.53, "band_gap_with_spin_orbit_eV": 3.24, "sizes_of_the_largest_moments_within_atomic_spheres_μB": {"Cr": 2.45}}, "ground_state": {"method": "r²SCAN+U", "program": "dft", "energy_above_hull_meV_per_atom": 63, "band_gap_eV": 2.32, "band_gap_with_spin_orbit_eV": 2.06, "magnetic_order": "antiferromagnetic"}, "notes_on_the_results": {"notes": ["The gap with spin–orbit coupling is HSE06's, less the 0.26 eV that the coupling takes from the gap in r²SCAN+U on this structure."]}, "run_times": {"this_property": ["HSE06 single point with band energies (24 atoms, 30 k-points, bands at 9 k-points, spin-polarised): 74 s on 16 vCPUs (AMD EPYC)."]}}